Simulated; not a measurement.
{"material": "P4/mmm BaNb₄O₆(001) on P-6m2 WN(10-10)", "family": "joints between two conductors", "design": {"substrate": "WN", "film": "BaNb4O6", "fit": 1}, "method": "One abrupt interface between two stoichiometric slabs in vacuum, at 0 K, with the film strained to the substrate. Indices are on the axes of each space group's standard setting. Each crystal was relaxed beforehand in r²SCAN+rVV10 in VASP. The learned potential PET-MAD ranked its faces and endings, and with D3 chose the arrangement, and but for magnetic metals and some other magnets set the film's thinning and inner displacements and each slab's far face, which DFT holds as they are. r²SCAN+rVV10 in our DFT code (PAW, 480 eV, dipole correction) relaxed up to 6 Å on each side of the interface, and the same atoms of each slab alone, for up to three pairs of endings. The values are those of the pair with the highest work of separation less the cost of its two cuts, which is the potential's less what the bare slabs gain in DFT.", "check_against_measurements": {"summary": "The works were compared with published values for 30 pairs. The 6 pairs of solid elements, whose values rest on estimated surface energies, were 0.27 J/m² off (root mean square), but the 24 of a metal on a carbide, nitride or boride, mostly measured as liquid drops and then raised by 28% (the median by which the solid metals' calculated surface energies exceed their liquids' measured surface tensions), were 1.3 J/m² too high on average, and their differences hardly beat predicting none (1.15 against 1.26 J/m²). The work functions of 41 faces, nearly all of elements, were 0.31 eV off, and 0.11 eV too low on average. Works between other compounds, and the distance, are unchecked. About a fifth of the library was added after this comparison: most of its magnets, ordered alloys and semimetals, every crystal of over 24 atoms, and those with Pr, Nd or a noble gas.", "properties": {"work of separation": {"bar": "missed, with an error in a change of 1.18 J/m², against a bar of 0.45 and 1.44 for predicting no change", "least_change_taken_as_resolved": "1.45 J/m²"}, "contact potential": {"bar": "missed, with an error in a change of 0.41 eV, against a bar of 0.30 and 0.82 for predicting no change", "least_change_taken_as_resolved": "0.45 eV"}}}, "warnings": ["Nothing tests how far the two crystals would react in time, or whether this interface could be grown. Other faces, endings or oxygen contents can give very different values."], "substrate": {"formula": "WN", "space_group": "P-6m2", "lattice_lengths_A": [2.845, 2.845, 2.888], "face": "(10-10)", "cells_in_the_ending": 1, "outer_planes_before_relaxing": "N, W at 0.8 Å, N at 2.5 Å", "on_the_relaxed_bare_face": "each element's outermost atom lies at a depth of 0.0 Å for N and 0.7 Å for W", "bare_work_function_eV": 5.09}, "film": {"formula": "BaNb4O6", "space_group": "P4/mmm", "lattice_lengths_A": [4.181, 4.181, 8.195], "face": "(001)", "cells_in_the_ending": 1, "outer_planes_before_relaxing": "NbO₂, Nb₂O at 2.1 Å", "on_the_relaxed_bare_face": "each element's outermost atom lies at a depth of 0.0 Å for O, 0.1 Å for Nb and 6.3 Å for Ba", "note": "The lattice lengths are the unstrained crystal's, and the bare levels the strained film's.", "bare_work_function_eV": 2.78}, "fit": "1 cell of BaNb₄O₆(001) on 2 of WN(10-10), with [010] along [1-21-3], in 16.4 Å² and 42 atoms; the film is strained by −2.3% and −3.8% in the plane and +2.2% along its normal", "values": {"work_of_separation_J_per_m2": 2.6, "shortest_distance_across_A": 2.17, "contact_potential_eV": -2.31}, "standard_errors": {}, "definitions": {"work_of_separation_J_per_m2": "The energy to part the interface into two relaxed slabs, with the film still strained.", "shortest_distance_across_A": "The shortest distance between an atom of the substrate and one of the film.", "contact_potential_eV": "The film's work function less the substrate's, on the bare faces that join."}, "search": ["the learned potential PET-MAD, with D3's dispersion, relaxed 32 placings of 2 pairs of endings, and has a work of separation of 2.25 J/m² for this one", "WN ends, before relaxing and in one cell of its face, in N, W at 0.8 Å, N at 2.5 Å", "BaNb₄O₆ ends, before relaxing and in one cell of its face, in NbO₂, Nb₂O at 2.1 Å"], "other_endings": ["in the same DFT with BaNb₄O₆ ending in BaO, NbO₂ at 2.0 Å, which ranks 1.12 J/m² behind: contact potential −4.22 eV and work of separation 1.50 J/m², with a bare work function of 0.87 eV for BaNb₄O₆ and Ba–N nearest across (its joined cell's furthest atom, of Ba, moved 0.24 Å)"], "bonding": "shortest distance across 2.17 Å (Nb–N, the film's atom first); contacts within 1.17 times their covalent radii and 0.7 Å of both atoms' shortest: Nb–N 12.2 per nm² at 2.17 Å", "structure": {"cell_A": [[2.845, 2.888, 0.0], [-2.845, 2.888, 0.0], [0.0, 0.0, 40.96]], "symbols": "W N W N W N W N W N W N W N W N W N W N Ba O O O Nb Nb Nb O Nb O O Ba O O O Nb Nb Nb O Nb O O", "substrate_atoms": 20, "positions_from_the_learned_potential_A": [[0.0, 5.77, 6.79], [-1.42, 4.33, 7.5], [-1.42, 2.89, 9.16], [-0.0, 4.33, 10.0], [-2.84, 2.89, 11.63], [1.42, 1.44, 12.45], [-1.43, 2.89, 14.1], [-0.0, 4.33, 14.88], [-0.0, 5.77, 16.54], [-1.36, 4.33, 17.3], [0.0, 2.89, 6.79], [1.42, 4.33, 7.5], [1.42, 2.89, 9.16], [-0.0, 1.45, 10.0], [0.0, 2.89, 11.63], [1.42, 4.33, 12.45], [1.42, 2.89, 14.1], [-0.0, 1.44, 14.87], [0.0, 2.89, 16.54], [1.36, 4.33, 17.3], [-0.0, 1.45, 34.1], [-0.02, 4.33, 34.17], [1.42, 2.89, 32.15], [-1.43, 2.89, 32.15], [-0.01, 4.33, 32.08], [1.42, 2.88, 30.0], [-1.43, 2.89, 30.0], [-0.01, 1.44, 30.02], [-0.01, 4.33, 27.94], [1.42, 2.89, 27.87], [-1.43, 2.89, 27.87], [-0.0, 1.44, 25.82], [-0.01, 4.33, 25.81], [1.42, 2.89, 23.78], [-1.43, 2.89, 23.78], [-0.0, 4.33, 23.7], [1.42, 2.88, 21.6], [-1.42, 2.89, 21.6], [-0.01, 1.44, 21.69], [-0.0, 4.33, 19.04], [1.42, 2.88, 19.63], [-1.42, 2.88, 19.63]], "relaxed_positions_A": [[0.0, 5.77, 6.79], [-1.42, 4.33, 7.5], [-1.42, 2.89, 9.16], [-0.0, 4.33, 10.0], [-2.84, 2.89, 11.63], [1.42, 1.44, 12.45], [-1.42, 2.89, 14.11], [-0.0, 4.33, 14.87], [-0.0, 5.78, 16.53], [-1.35, 4.33, 17.33], [0.0, 2.89, 6.79], [1.42, 4.33, 7.5], [1.42, 2.89, 9.16], [-0.0, 1.45, 10.0], [0.0, 2.89, 11.63], [1.42, 4.33, 12.45], [1.42, 2.89, 14.11], [-0.0, 1.44, 14.84], [-0.0, 2.89, 16.53], [1.34, 4.33, 17.33], [0.0, 1.45, 34.15], [-0.01, 4.33, 34.22], [1.42, 2.89, 32.2], [-1.43, 2.89, 32.2], [-0.0, 4.33, 32.13], [1.42, 2.88, 30.05], [-1.42, 2.89, 30.05], [-0.01, 1.44, 30.07], [-0.0, 4.33, 27.99], [1.42, 2.89, 27.92], [-1.43, 2.89, 27.92], [-0.0, 1.44, 25.86], [-0.0, 4.33, 25.86], [1.42, 2.89, 23.83], [-1.42, 2.89, 23.83], [-0.0, 4.33, 23.72], [1.42, 2.89, 21.64], [-1.42, 2.89, 21.64], [-0.0, 1.44, 21.66], [-0.0, 4.33, 19.04], [1.42, 2.89, 19.66], [-1.42, 2.89, 19.66]], "largest_force_eV_per_A": 0.057}, "run_times": ["structure search with the learned potential PET-MAD and D3 (42 atoms): 106 s on 16 vCPUs (AMD EPYC).", "r²SCAN+rVV10 relaxation of a slab in our DFT code, 5 runs (20 to 42 atoms): 18 to 47 s each on 16 vCPUs (AMD EPYC, Intel Xeon).", "r²SCAN+rVV10 single point of a slab in our DFT code, 4 runs (20 to 42 atoms): 20 to 61 s each on 16 vCPUs (AMD EPYC).", "r²SCAN+rVV10 single point of a slab in our DFT code (22 atoms): 58 s on 16 vCPUs (AMD EPYC)."]}